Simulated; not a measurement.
{"formula": "ScFe2Pd8", "space_group": "C2/m", "property": "magnetic ground state among collinear orders", "method": {"name": "r²SCAN", "program": "dft", "known_error": "On metals of V to Ni other than oxides and halides in our tests, it told rightly whether a magnet has a net moment or is an antiferromagnet in 82 of 96, made strong magnets' net moments 14% too large on average, and gave moments to 13 of 22 that have no magnetic order. Its competing phases and elements may have used any of our builds. Put on one zero, their energies agreed within 0.13 meV per atom in nine of ten, but about one magnetic run in fifty ended in another state."}, "notes": ["The moments are spins alone, and a site's is that within a sphere whose radius is about 0.4 of its atom's shortest bond.", "A label such as Pd1 counts that element's sites, in the structure's order.", "Moments that are too large can reverse the polarisation's sign, as they do in iron.", "r²SCAN puts the magnetic metals Cr, Fe and Co too low in energy beside many of their compounds, so one that has been made can seem unstable, most of all where that element is among its competing phases.", "In our tests r²SCAN made most magnetic metals' net moments too large, a few by over half. A weak moment can be several times too large, and even a large one may not be real."], "caution": "Some of these results are doubtful; see the notes after them.", "values": {"magnetic_order": "ferromagnetic", "kind_of_order_is_decided_in_this_method": true, "net_moment_μB_per_formula_unit": 7.85, "magnetisation_T": 0.56, "site_moments_μB": {"Sc": -0.08, "Fe": 3.47, "Pd1": 0.22, "Pd2": 0.18, "Pd3": 0.17, "Pd4": 0.11}, "spin_polarisation_at_fermi_level_percent": -46, "list_of_orders": [{"order": "parallel spins", "energy_meV_per_magnetic_atom": 0}, {"order": "spins opposed in none of the Fe–Fe pairs at 2.97 Å, none at 4.63 Å and half at 5.93 Å", "energy_meV_per_magnetic_atom": 13.8}, {"order": "spins opposed in none of the Fe–Fe pairs at 2.97 Å, none at 4.63 Å and all at 5.93 Å", "energy_meV_per_magnetic_atom": 28}, {"order": "spins opposed in none of the Fe–Fe pairs at 2.97 Å, all at 4.63 Å and none at 5.93 Å", "energy_meV_per_magnetic_atom": 50}, {"order": "spins opposed in all of the Fe–Fe pairs at 2.97 Å, none at 4.63 Å and none at 5.93 Å", "energy_meV_per_magnetic_atom": 83}]}, "structure": {"cell": {"a": 13.834, "b": 3.978, "c": 6.22, "beta": 106.9}, "sites": [["Sc", "2a", 0, 0, 0], ["Fe", "4i", 0.2762, 0, 0.3488], ["Pd", "4i", 0.1022, 0, 0.4642], ["Pd", "4i", 0.182, 0, 0.921], ["Pd", "4i", 0.3548, 0, 0.7974], ["Pd", "4i", 0.4553, 0, 0.2736]], "relaxed_in": "r²SCAN", "starting_structure": "a calculated one from the Alexandria database"}, "ground_state": {"method": "r²SCAN", "program": "dft", "energy_above_hull_meV_per_atom": 39}, "notes_on_the_results": {"notes": ["By their coarse meshes of k-points, the list's energies can be several meV off.", "The polarisation is averaged over about 0.1 eV, and is negative since it favours the minority spin.", "This is the lowest state found from 14 collinear starts. The list's distances and energies, per Fe, are from rougher runs with fewer k-points, on the structure relaxed from parallel spins. With the two compared states relaxed and with the full k-points, the best other state of short period (spins opposed in none of the pairs at 2.97 Å, none at 4.63 Å and all at 5.93 Å) lies 25 meV per Fe higher. An order that turns over less often, as with two layers up and two down, or unevenly, as with one spin in four, lies closer to parallel spins, at +12.8 meV per Fe with the full k-points, but isn't counted as the best other state. The list leaves out further states, from +76 up."]}}